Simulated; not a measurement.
{"formula": "Sr3CdBr6Cl2", "space_group": "C2/m", "property": "refractive index and optical absorption", "method": {"name": "r²SCAN+rVV10 by independent particles, moved to HSE06's gap, without excitons, local fields, phonons or spin–orbit coupling", "program": "dft", "known_error": "In our tests on 54 crystals with direct gaps over 1.2 eV, it missed the refractive index measured below the gap by 3% on average, while Abbe numbers were about a quarter too high, and absorption near the edge was often only half the measured."}, "notes": ["The onsets rest on HSE06's gap, which is too narrow in such halides, and leave out excitons, which lower a real edge and so take back part of that error. In our tests on five, that gap lay from 1.5 eV under the measured edge of absorption to 0.3 above it.", "The remaining notes are on the crystal's structure and ground state.", "The gap of a halide in r²SCAN+rVV10 is typically 25 to 35% too narrow, by our tests."], "caution": "Some of these results are doubtful; see the notes after them.", "structure": {"cell": {"a": 14.651, "b": 8.621, "c": 6.403, "beta": 93.37}, "sites": [["Sr", "2a", 0, 0, 0], ["Sr", "4f", 0.25, 0.25, 0.5], ["Cd", "2d", 0, 0.5, 0.5], ["Br", "4i", 0.3517, 0, 0.7492], ["Br", "8j", 0.0816, 0.2641, 0.7507], ["Cl", "4i", 0.1698, 0, 0.2526]], "relaxed_in": "r²SCAN+rVV10", "starting_structure": "a calculated one from the Alexandria database"}, "values": {"refractive_index_at_long_wavelengths": 1.76, "electronic_permittivity": 3.1, "refractive_index_at_589_nm": 1.79, "refractive_index_at_589_nm_by_polarisation": {"at 21° from c": 1.77, "at 18° from a": 1.8, "along b": 1.8}, "birefringence_at_long_wavelengths": 0.028, "birefringence_at_589_nm": 0.03, "abbe_number": 33, "onset_of_direct_absorption_at_1_per_μm_eV": 4.62, "onset_above_band_gap_eV": 0.2, "onset_of_direct_absorption_at_10_per_μm_eV": 5.27, "direct_absorption_at_589_nm_per_μm": 0, "efficiency_of_an_ideal_solar_cell_0.5_μm_thick_by_direct_absorption_percent": 0.0}, "ground_state": {"method": "r²SCAN+rVV10", "program": "dft", "energy_above_hull_meV_per_atom": 89, "magnetic_order": "none"}, "notes_on_the_results": {"notes": ["Every transition is moved up by 0.70 eV, which makes the least direct gap 4.42 eV, as in HSE06. That is also its band gap.", "The transition across r²SCAN+rVV10's least direct gap, at Γ, is weak: its Kane energy 2|p|²/m is 0.88 eV, as a mean over polarisations. The first transition at that point whose mean Kane energy is 1 eV or more lies 0.34 eV higher.", "Some polarisation reaches 1 per μm at 4.45 eV, and at 4.86 eV all of them do, a spread of 0.41 eV. The first polarisation lies at 16° from c and the last at 18° from a, 85° apart.", "Up to 11 eV, the mean ε₂, smoothed by 0.1 eV, has peaks of 0.88 at 5.7 eV and 5.1 at 8.1 eV.", "Spin–orbit coupling, which is left out, narrows the band gap by 0.08 eV, and may move the onsets by as much."]}, "run_times": {"this_property": ["HSE06 single point with band energies (12 atoms, 18 k-points, bands at 4 k-points): 23 s on 16 vCPUs (Intel Xeon).", "r²SCAN+rVV10 single point with independent-particle optics (12 atoms, 48 k-points, 12-point k-mesh for the optics, 138 bands, k·p interpolation between the k-points): 98 s on 4 vCPUs (Intel Xeon).", "r²SCAN+rVV10 single point with independent-particle optics (12 atoms, 48 k-points, 1 k-point for the optics, 48 empty bands): 45 s on 4 vCPUs (Intel Xeon).", "Together these used 16 vCPU-minutes."]}}